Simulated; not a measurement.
{"formula": "Cs2NaCuF6", "space_group": "Fm-3m", "property": "relaxed structure and formation energy", "method": {"name": "r²SCAN", "program": "dft", "known_error": "On oxides and halides in our tests, it missed measured formation enthalpies by 0.07 eV per atom and volumes by 1% on average. Its competing phases and elements may have used any of our builds. Put on one zero, their energies agreed within 0.13 meV per atom in nine of ten, but about one magnetic run in fifty ended in another state."}, "notes": ["A learned potential took the relaxation's first steps, and DFT finished it. No distortion of lower symmetry was looked for, except any that an order of spins or orbitals brings, so the crystal may be unstable against one.", "The hull is built from a list of measured and predicted phases of these elements, in the same method. Most of those were relaxed by a learned potential and then loosely by DFT, which in a few left the potential's cell as it was.", "In our tests the cohesive energies of 22 transition metals missed by 0.4 eV per atom on average, and a compound carries its elements' errors in proportion.", "The formation energy is relative to bcc Cs, bcc Na, fcc Cu and F₂ molecules.", "Our list of phases has no other structure of this formula, so none was compared.", "Its gap is called direct or indirect in the zone of the magnetic cell, which is twice as large as the crystal's primitive cell and folds its bands.", "r²SCAN can choose the wrong magnetic order, or give one to a crystal that really has none."], "caution": "Some of these results are doubtful; see the notes after them.", "values": {"formation_energy_eV_per_atom": -2.574, "energy_above_hull_meV_per_atom": 0, "cohesive_energy_eV_per_atom": 3.73, "band_gap_eV": 2.1, "gap_is_direct": false, "least_direct_gap_eV": 2.14, "density_g_per_cm3": 4.78, "volume_Å3_per_atom": 16.2, "magnetic_order": "antiferromagnetic", "kind_of_order_is_decided_in_this_method": true, "net_moment_μB_per_formula_unit": 0.0, "dimensions_of_bonding": 3, "is_polar": false, "nearest_neighbours_Å": {"Cu–F": 1.92, "Na–F": 2.41, "Cs–F": 3.07}, "neighbours": {"Cs": "12 F at 3.07 Å [CsF₁₂ cuboctahedron]", "Na": "6 F at 2.41 Å [NaF₆ octahedron]", "Cu": "6 F at 1.92 Å [CuF₆ octahedron]", "F": "1 Cu at 1.92 Å, 1 Na at 2.41 Å and 4 Cs at 3.07 Å"}, "shortest_distances_of_other_pairs_Å": {"Cs–Na": 3.75, "Cs–Cu": 3.75}, "lowest_mixture_of_other_formulas": [{"formula": "Cs3CuF6", "space_group": "P-1", "share_of_atoms": 0.667, "formation_energy_eV_per_atom": -2.551, "structure_is_from": "Alexandria"}, {"formula": "Na3CuF6", "space_group": "P2_1/c", "share_of_atoms": 0.333, "formation_energy_eV_per_atom": -2.532, "structure_is_from": "the Materials Project"}], "energy_above_that_mixture_meV_per_atom": -29}, "structure": {"cell": {"a": 8.654}, "sites": [["Cs", "8c", 0.25, 0.25, 0.25], ["Na", "4a", 0, 0, 0], ["Cu", "4b", 0.5, 0.5, 0.5], ["F", "24e", 0.2786, 0, 0]], "relaxed_in": "r²SCAN", "before_relaxation": {"source": "a calculated one from the Alexandria database", "space_group": "Fm-3m", "cell": {"a": 8.802}, "sites": [["Cs", "8c", 0.25, 0.25, 0.25], ["Na", "4a", 0, 0, 0], ["Cu", "4b", 0.5, 0.5, 0.5], ["F", "24e", 0.2774, 0, 0]]}}, "notes_on_the_results": {"notes": ["Through its 6 F, Na shares corners with 6 Cu. Through its 6 F, Cu shares corners with 6 Na. That count leaves out Cs.", "The relaxed crystal is itself among the listed phases, one from Alexandria.", "Without a U, the gap in r²SCAN of a compound with moments on an open d shell can be several times too narrow."]}, "run_times": {"relaxation_and_ground_state": ["The learned potential PET-MAD, first guess at the structure, which DFT may not use (10 atoms): 10 s on 4 vCPUs (Intel Xeon).", "r²SCAN single point, 7 runs: from 4 s (10 atoms, 4×4×4 k-mesh, light settings) to 22 s (20 atoms, 108 k-points, spin-polarised) on 4 vCPUs, summing to 97 s.", "r²SCAN relaxation (10 atoms, 4×4×4 k-mesh, spin-polarised, 5 steps): 10 s on 4 vCPUs (AMD EPYC).", "r²SCAN single point with band energies, 2 runs (20 atoms, 108 k-points, spin-polarised): 14 s (bands at 44 k-points) and 14 s (bands at 12 k-points) on 16 vCPUs.", "Together these used 15 vCPU-minutes."]}}